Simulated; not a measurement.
{"formula": "Ti2SnC", "space_group": "P6_3/mmc", "property": "the elastic constants, and the bulk, shear and Young's moduli", "method": {"name": "small strains, starting from the crystal as relaxed in SCAN", "program": "VASP 6.6.1", "run_in": "SCAN", "as_run": ["VASP strained the relaxed crystal, in SCAN."], "in_general": "The cell is strained slightly along each independent direction, its atoms are relaxed, and the elastic constants are read from the stresses, in the ground state's own method and magnetic order. The moduli are Hill's means for a dense polycrystal at 0 K. They say how a perfect crystal gives at first, and nothing of when it yields or breaks. Our DFT code, VASP or ABINIT gives the forces and stresses, and our own scripts fit the constants to them. Outside our DFT code they also relax the atoms, and they correct VASP's stress for its cutoff."}, "notes": ["VASP strained the relaxed crystal, in SCAN."], "values": {"bulk_modulus_in_GPa": 150, "shear_modulus_in_GPa": 102, "Young's_modulus_in_GPa": 250}, "structure": {"cell": {"a": 3.159, "c": 13.636}, "sites": [["Ti", "4f", "1/3", "2/3", 0.5813], ["Sn", "2c", "1/3", "2/3", 0.25], ["C", "2a", 0, 0, 0]], "relaxed_in": "SCAN", "starting_structure": "a calculated one from the Materials Project"}, "notes_on_the_results": {"notes": ["Elastic constants in GPa (atoms relaxed under strains of about 2%, x along a and y in the plane of a and b): C₁₁ = 286, C₁₂ = 90.0, C₁₃ = 79.0, C₃₃ = 284, C₄₄ = 106.", "A polycrystal, by Hill's mean: bulk modulus 150 GPa, shear modulus 102 GPa, Young's modulus 250 GPa, Poisson's ratio 0.22."]}, "run_times": {"this_calculation": ["The learned potential PET-OMat, finite-difference Hessian to precondition DFT's relaxation, 4 runs (8 atoms): 7 to 8 s each on 4 vCPUs (Intel Xeon), summing to 31 s.", "VASP, SCAN relaxation in a fixed cell for the elastic constants, 2 runs (8 atoms, 2,205 k-points, 3 steps): 11 to 12 min each on 16 vCPUs.", "VASP, SCAN relaxation in a fixed cell for the elastic constants, 2 runs (8 atoms, 2,205 k-points): 31 min (4 steps) and 38 min (3 steps) on 32 vCPUs.", "Together these used 43 vCPU-hours."]}}